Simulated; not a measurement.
{"formula": "Ca10O(PO4)6", "space_group": "P-6", "property": "large polarons", "method": {"name": "r²SCAN, by Fröhlich's model and Feynman's solution of it, from the band masses, the Born charges and the vibrations at Γ", "program": "dft", "known_error": "In our tests on six simple semiconductors and halides, the electrons' coupling lay within 20% of the value that follows from measurements in five (listed by Devreese, arXiv:cond-mat/0004497) and was half of it in CuCl (whose measured phonon we took from memory), and holes, edges of d or f bands and compounds of Pb, Bi or Po weren't tested."}, "notes": ["Masses are in electron masses, at the polar phonons' energy from each band edge, and α is the Fröhlich coupling. The model leaves out short-range forces, which can trap a carrier whatever its α.", "The remaining notes are on the crystal's structure and ground state.", "The gap in r²SCAN is typically 20 to 30% too narrow, by our tests."], "caution": "Some of these results are doubtful; see the notes after them.", "values": {"electron_frohlich_coupling": null, "electron_polaron_binding_meV": null, "electron_polaron_mass_m_e": null, "hole_frohlich_coupling": null, "hole_polaron_binding_meV": null, "hole_polaron_mass_m_e": null, "mean_longitudinal_polar_phonon_meV": null}, "structure": {"cell": {"a": 9.463, "c": 6.844}, "sites": [["Ca", "2g", 0, 0, 0.2443], ["Ca", "2h", "1/3", "2/3", 0.247], ["Ca", "3j", 0.4413, 0.103, 0], ["Ca", "3k", 0.3953, 0.3407, 0.5], ["P", "3j", 0.0794, 0.7143, 0], ["P", "3k", 0.0226, 0.3029, 0.5], ["O", "1e", "2/3", "1/3", 0], ["O", "3j", 0.0099, 0.83, 0], ["O", "3j", 0.1918, 0.4595, 0], ["O", "3k", 0.0906, 0.8836, 0.5], ["O", "3k", 0.1459, 0.4875, 0.5], ["O", "6l", 0.0242, 0.6049, 0.1831], ["O", "6l", 0.3405, 0.0911, 0.3213]], "relaxed_in": "r²SCAN", "starting_structure": "a calculated one from the Materials Project"}, "ground_state": {"method": "r²SCAN", "program": "dft", "energy_above_hull_meV_per_atom": 3, "magnetic_order": "none"}, "notes_on_the_results": {"notes": ["A vibration at Γ is imaginary, at 61i cm⁻¹, so the crystal would distort. That vibration's kinetic energy is 73% O and 24% Ca.", "ε∞ is 2.80. What follows is for the undistorted crystal, and leaves out any vibration that stays imaginary with the long wave's own field. By the others, 1/ε∞ − 1/ε₀, as a mean over directions, is 0.252. The longitudinal polar modes that screen most lie between 28 and 139 meV. One mean stands for them only roughly. Of all this, only ε∞ counts as a value.", "Electrons, at Γ: the conductivity mass is 1.0, and α uses ⟨√m⟩² = 1.0. Summed over the polar modes, α is 4.19, and with a mean phonon of 56 meV the length √(ħ/2mω) is 8.2 Å. The polaron is bound by 249 meV, and its mass is 2.8. None of these numbers for the electrons counts as a value, since the crystal would distort.", "Holes, at K: the conductivity mass is 25, and α uses ⟨√m⟩² = 44. Summed over the polar modes, α is 28.05, and with a mean phonon of 56 meV the length √(ħ/2mω) is 1.2 Å. The polaron is bound by 4800 meV, and its mass is 890000. With the band's anisotropy, the coupling is taken to add to the polaron's mass as α = 36.98 would in a round band. By direction and band, the masses run from about 15 to 210 or more, so one mass stands for them only roughly. The polaron's binding and mass are unsure, since so strongly coupled a carrier may well trap itself and hop, which a large polaron's model doesn't describe. None of these numbers for the holes counts as a value, since the crystal would distort."]}, "run_times": {"this_property": ["r²SCAN DFPT Γ-point phonons, permittivity and Born charges with their ground state (41 atoms, 36 k-points, further k-points of its own for the field's response): 4.9 min on 16 vCPUs (AMD EPYC).", "r²SCAN single point with band energies, 2 runs (41 atoms, 36 k-points): 55 s (bands at 49 k-points) and 68 s (bands at 71 k-points) on 16 vCPUs (AMD EPYC).", "r²SCAN single point with band energies (41 atoms, 36 k-points, bands at 1 k-point): 33 s on 4 vCPUs (AMD EPYC).", "Together these used 1.9 vCPU-hours."]}}